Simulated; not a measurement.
{"material": "an amorphous solid of 65.0% TeO₂, 15.0% Li₂O, 20.0% ZnO by moles", "nominal_atomic_percent": {"Li": 10.71, "O": 58.93, "Te": 23.21, "Zn": 7.14}, "how_its_cells_were_made": "The learned potential PET-MAD-S 1.6 cooled 6 melts of about 99 atoms (starting temperature 3400 to 3700 K) at 94 to 100 K/ps, with its pressure corrected to DFT's, to 45% of their starting temperature, and then to 300 K in a few ps. VASP, in r²SCAN+rVV10 without spin, then relaxed each glass's atoms and volume at 0 K. Springs kept the hot anions from pairing. So fast a quench leaves more disorder than a real glass has, and the composition may really crystallise or unmix.", "cell": "Number 2 of 6. One cell's values scatter about the glass's.", "atoms_in_the_cell": {"Li": 12, "O": 61, "Te": 24, "Zn": 7}, "structure": {"method": "A learned potential's quench, last relaxed in r²SCAN+rVV10 by our DFT code.", "cubic_cell_side_angstrom": 11.483, "positions_angstrom": {"Li": [[5.41, 0.55, 6.84], [10.9, 6.69, 0.78], [0.5, 5.86, 3.36], [2.17, 10.61, 11.01], [5.56, 4.51, 0.69], [1.17, 9.57, 6.17], [7.72, 8.77, 6.22], [0.93, 0.1, 2.52], [4.04, 10.21, 1.52], [6.67, 4.38, 9.31], [4.08, 3.54, 7.59], [8.49, 4.82, 1.16]], "O": [[6.93, 4.32, 2.06], [9.09, 0.37, 10.24], [4.38, 7.88, 3.36], [2.44, 10.76, 7.06], [1.57, 8.37, 7.63], [11.02, 10.91, 8.33], [6.77, 1.23, 8.07], [8.85, 11.48, 4.4], [4.77, 10.65, 8.7], [8.94, 7.13, 6.19], [10.48, 8.18, 9.08], [9.68, 1.46, 1.33], [4.51, 5.99, 1.57], [6.0, 9.24, 5.35], [9.64, 8.11, 0.33], [5.91, 4.2, 7.34], [10.74, 9.4, 6.09], [1.98, 1.7, 1.89], [2.16, 9.68, 1.3], [4.48, 10.72, 3.37], [6.45, 11.36, 10.53], [8.45, 10.37, 7.2], [10.23, 5.92, 3.93], [3.96, 11.47, 0.12], [8.25, 3.66, 8.48], [8.19, 10.64, 1.04], [1.07, 3.31, 11.03], [11.47, 1.31, 3.79], [7.98, 4.45, 10.88], [4.53, 5.65, 5.41], [10.97, 10.24, 2.48], [2.69, 9.07, 9.87], [2.34, 4.59, 6.72], [5.36, 8.88, 1.05], [10.31, 5.25, 9.16], [6.6, 6.78, 0.12], [7.81, 9.09, 9.88], [3.96, 3.17, 0.38], [2.04, 1.28, 5.49], [4.39, 6.5, 7.91], [0.02, 10.78, 11.09], [1.32, 9.16, 4.32], [2.98, 3.37, 9.16], [3.96, 3.34, 3.13], [10.39, 4.7, 0.57], [8.81, 3.17, 3.84], [1.56, 5.78, 9.14], [11.35, 3.17, 5.98], [6.79, 6.41, 8.88], [6.35, 0.84, 5.18], [7.48, 5.33, 4.64], [2.15, 5.81, 4.2], [7.1, 1.22, 2.5], [3.98, 1.66, 7.34], [2.57, 0.48, 9.46], [0.94, 7.42, 11.34], [0.02, 6.04, 6.76], [1.39, 4.91, 1.84], [9.45, 1.46, 7.66], [4.98, 4.99, 10.3], [0.36, 7.54, 2.36]], "Te": [[2.79, 4.39, 10.63], [5.9, 6.0, 6.87], [7.0, 3.62, 3.76], [3.26, 9.27, 8.11], [5.82, 7.29, 1.98], [4.28, 9.34, 4.59], [0.28, 3.52, 1.27], [2.78, 6.25, 5.9], [7.98, 1.01, 0.62], [7.03, 11.24, 3.86], [2.01, 7.86, 1.32], [3.82, 1.94, 1.88], [4.59, 0.63, 9.96], [11.1, 8.83, 3.71], [7.88, 2.37, 7.13], [5.37, 6.82, 10.04], [2.24, 1.15, 7.6], [10.04, 11.16, 6.57], [10.94, 0.56, 9.85], [0.63, 4.66, 7.92], [8.98, 7.6, 10.11], [9.34, 5.42, 5.45], [1.03, 2.62, 4.65], [9.5, 3.81, 10.05]], "Zn": [[3.27, 5.07, 2.81], [10.09, 9.98, 0.76], [1.04, 7.78, 9.45], [6.73, 9.68, 11.45], [10.59, 7.79, 7.18], [9.64, 1.47, 3.33], [7.67, 11.03, 8.94]]}}, "density": {"method": "The volume that VASP's r²SCAN+rVV10 gave after the learned potential's quench.", "known_error": "It was 4% from the measured density (root mean square) in 45 oxide glasses and dense films.", "g_per_cm3": 5.02}, "thermal_conductivity": {"method": "Calculated by the harmonic theory of Allen and Feldman, in r²SCAN+rVV10 without spin, by our plane-wave PAW DFT code. That relaxed the cell's atoms again at its volume, to 0.003 eV/Å, and found its force constants by perturbation theory, at 500 eV and Γ. They were interpolated to 4×4×4 wavevectors, with the long-ranged forces of the Born charges. A mode's diffusivity sums its couplings to the others by the heat flux, and we gave that sum's delta function a Gaussian's standard deviation of 0.93 meV, which is four spacings of the lower half of the modes. The modes have Bose–Einstein statistics, and the structure is frozen at every temperature. Anharmonicity, the long free paths of sound waves, any electrons' heat and a film's interfaces are left out.", "known_error": "It usually reads low, and it failed its check on films. For about 55 bulk oxide glasses at room temperature, it gave a median 0.8 of the measured value, and 0.65 to 1.1 for eight in ten. About a quarter of those were measured as diffusivities, which we multiplied by our own heat capacities. For 19 oxide and nitride films the median was 0.8 too, but that range was 0.5 to 1.6, and it predicted the changes between one laboratory's films no better than assuming none. In–Zn and In–Ga–Zn oxides read 0.45 to 0.75, and no oxide of Hf or Zr could be checked. Other temperatures are nearly unchecked, and the cold values can be much lower still, as Si₃N₄'s was at 100 K.", "at_300_k_w_per_m_k": 0.49, "along_x_y_and_z_at_300_k_w_per_m_k": [0.497, 0.417, 0.556], "by_temperature_w_per_m_k": {"100 K": 0.286, "150 K": 0.367, "200 K": 0.423, "250 K": 0.462, "300 K": 0.49, "400 K": 0.525, "500 K": 0.545, "600 K": 0.557}}, "dielectric_response": {"method": "Perturbation theory in r²SCAN+rVV10 by our DFT code, on a shifted 2×2×2 mesh, with the ions' part from the harmonic modes at Γ. One soft mode can dominate that part in a cell.", "known_error": "These weren't themselves checked against measurements. In 356 oxide cells both constants were a median 2% above those of a method in VASP, whose static constant erred by about 25% against measured oxides. That one was 1.6 to 1.8 times too high for five of nine films with much La or Zr, and only 0.4 to 0.6 of the four highest measured constants, those of Nb₂O₅, SrTa₂O₆, LaLuO₃ and a bismuth borate.", "electronic_dielectric_constant": 4.0, "static_dielectric_constant": 23.7, "mean_born_charges_e": {"Li": 1.15, "O": -1.95, "Te": 3.73, "Zn": 2.29}}, "run_times": ["r²SCAN+rVV10 relaxation, perturbation theory with a field and Allen–Feldman sums in our DFT code (104 atoms): 718 s on 16 vCPUs (AMD EPYC)."]}